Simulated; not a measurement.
{"formula": "CeEuCo4Si4", "space_group": "P4/mmm", "property": "electric field gradients and quadrupole couplings", "method": {"name": "r²SCAN", "program": "dft", "known_error": "In our tests on 74 crystals, none a known magnet or with a U, 83 quadrupole couplings lay typically 10% from the measured ones, but small ones can be far off, and in four salts with nearly degenerate d orbitals Fe's Mössbauer splittings were mostly 1.6 to 3 times too large."}, "notes": ["The gradients are for atoms at rest. Vzz is the tensor's principal value of largest size. A coupling is the size of eQVzz/h, for the isotope's tabulated quadrupole moment Q (Stone, IAEA, INDC(NDS)-0833, 2021). A site's number counts its element's sites in the structure's order.", "Spin–orbit coupling is left out, which can move the gradients at and beside Ce and Eu. In our tests it moved some heavy elements' by next to nothing, and Bi's in Bi₂Se₃ by over half.", "We haven't compared a gradient at Eu with measurement, so the known error doesn't cover it.", "The gradients are those of the magnetic state, whose order, uneven filling of the orbitals or slight distortion can give a site a gradient or an asymmetry that the structure's symmetry forbids. Where it makes a site's atoms differ, the largest is given. An NQR line leaves out the hyperfine field of that order, which would split it.", "The remaining notes are on the crystal's structure and ground state.", "r²SCAN can give a metal moments that are too large, or that the real one lacks, and can choose the wrong order."], "caution": "Some of these results are doubtful; see the notes after them.", "structure": {"cell": {"a": 3.986, "c": 9.65}, "sites": [["Ce", "1a", 0, 0, 0], ["Eu", "1d", 0.5, 0.5, 0.5], ["Co", "4i", 0, 0.5, 0.2465], ["Si", "2g", 0, 0, 0.3603], ["Si", "2h", 0.5, 0.5, 0.1347]], "relaxed_in": "r²SCAN", "starting_structure": "a calculated one, made by putting other elements into a structure from the Materials Project or the Crystallography Open Database and relaxing it with the learned potential PET-OMat"}, "values": {"sites": {"Ce": {"Vzz_1e21_V_per_m2": null}, "Eu": {"Vzz_1e21_V_per_m2": -7.95, "asymmetry": 0.0, "isotope": "151Eu", "quadrupole_coupling_size_MHz": 174, "highest_NQR_line_MHz": 52.1}, "Co": {"Vzz_1e21_V_per_m2": -1.98, "asymmetry": 0.22, "Vzz_axis": "along c", "isotope": "59Co", "quadrupole_coupling_size_MHz": 20.1, "highest_NQR_line_MHz": 4.28}, "Si1": {"Vzz_1e21_V_per_m2": 3.19, "asymmetry": 0.0}, "Si2": {"Vzz_1e21_V_per_m2": 3.09, "asymmetry": 0.0}}}, "ground_state": {"method": "r²SCAN", "program": "dft", "energy_above_hull_meV_per_atom": 8, "magnetic_order": "ferrimagnetic", "kind_of_order_is_decided_in_this_method": false}, "notes_on_the_results": {"notes": ["In 10²¹ V/m², Vzz comes out as −5.75 (asymmetry 0.00) at Ce. That isn't given as a value, since the f shell may be partly filled, and this calculation can't be relied on for which of its orbitals are filled.", "By Löwdin's projections, Co's d orbitals hold 7.97 electrons, and dxy + dx²−y² − (dxz + dyz)/2 − dz² is −0.12, with z along the axis of Vzz. These counts move charge from anions to cations, so they compare only between sites with like neighbours, and to about 0.03 electron. A positive imbalance makes Vzz more positive, but uneven p orbitals, which aren't counted, often outweigh it.", "At Eu, Si1 and Si2, a coarser mesh of k-points may change the gradient by up to a quarter, or by 0.04 × 10²¹ V/m² where it is small.", "The remaining notes are on the crystal's structure and ground state.", "r²SCAN leaves the 4f electron of trivalent Ce at the Fermi level, which can make an insulator a metal. A partly filled 4f shell has several states in r²SCAN, and a calculation can end in one that is up to 0.1 eV per atom above the lowest. r²SCAN puts Eu's filled 4f levels too high, which narrows the gap of a compound of divalent Eu or closes it, and its volume can be 5% too small. It also binds trivalent Eu too weakly, by about 0.6 eV for each Eu atom beyond its usual error, in our test against measurement. r²SCAN puts the magnetic metals Cr, Fe and Co too low in energy beside many of their compounds, so one that has been made can seem unstable, most of all where that element is among its competing phases.", "The magnetic order is undecided, since the lowest states are too close to rank with confidence."]}, "run_times": {"this_property": ["r²SCAN single point with electric field gradients, 2 runs (10 atoms, spin-polarised): 77 s (1,210 k-points) and 4.0 min (2,700 k-points) on 16 vCPUs (Intel Xeon).", "r²SCAN single point (10 atoms, 800 k-points, spin-polarised): 2.0 min on 16 vCPUs (Intel Xeon).", "Together these used 1.9 vCPU-hours."]}}